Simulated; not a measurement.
{"material": "Two layers of SnS₂, antiparallel, under a vertical pressure of 2 GPa", "series": ["Two layers of SnS₂, antiparallel: the vertical pressure changes"], "method": "Plane-wave PAW DFT in VASP, with static nuclei and a dipole correction, for a free-standing stack. It's relaxed in r²SCAN+rVV10 at 380 eV and 12×12 k-points, and again in each of rev-vdW-DF2, optB86b-vdW and LDA, on that method's own lattice. The lattice is the lone layer's. HSE06-D3(BJ) gives single points on the r²SCAN+rVV10 structures, at 350 eV and 9×9 k-points. Levels are generalised Kohn–Sham ones, on the mesh and the lines of symmetry, or for HSE06 on its mesh and at the main method's edges and valleys. Spin–orbit coupling is left out unless it's named, and starts with spin were tried in r²SCAN+rVV10. Each layer's type of structure is assumed, and it may never have been made in that form. The whole upper layer is shifted along the cell's long diagonal, and at each shift only its mean place in the plane is held. Each stacking keeps its symmetry, which in the hollows is threefold. Barriers and stresses are read from a Fourier series through those energies and slopes. The pressure is a constant force on the outermost atoms, whose work the energies include. Real bilayers switch by moving their walls, so the barrier gives no coercive field. The FFT grids are set by hand, so that compared runs share them, and VASP warns wherever one is under its accurate size.", "definitions": "In the eclipsed stacking the facing anions lie over each other, and the hollow ones are a third and two thirds of the cell's long diagonal from it. A stacking's letters are its planes' sites from the bottom, with capitals for the anions and a space between layers. Two layers are parallel if the sites run the same way from the first plane of each to its second. The binding energy is against the layers alone on the same lattice, per area of one interface, and a spacing is between the facing planes of atoms. The potential's step is the electrostatic potential in the vacuum above less that below, and so is positive where the dipole points up. An electron's vacuum level is that much higher below than above. The polarisation is the dipole per area, which is ε₀ times the step. The moved electrons are those that cross the middle of a gap as the layers are put together.", "known_errors": ["Against measurements, r²SCAN+rVV10's mean absolute error, as a share of their mean, is 16% for the steps of BN's and four dichalcogenides' parallel stacks of 2 to 6 layers (chiefly Wang et al., arXiv:2108.07659, and Cao et al., arXiv:2407.20303; 14 values, mostly too low; 18% in changes between like cases, with 13 of 16 the right way; mark met); 2.8% for a BN bilayer's steps up to 1.7 GPa (arXiv:2609.30491; 5 values, mostly too high; 13% in changes between like cases, with 10 of 10 the right way; mark met); 6% for the splittings at K between the layers of WSe₂ (2 values; 36% in changes between like cases, with 1 of 1 the right way; mark met); 7% for bilayers' shear modes (10 values, mostly too low; 29% in changes between like cases, with 4 of 4 the right way; mark met); 6% for their breathing modes (7 values, mostly too low; 48% in changes between like cases, with 5 of 5 the right way; mark met); 51% for a shear wall's width in WS₂ (Weston et al., arXiv:1911.12664, who don't define it; 1 value, too high; mark missed); 0.3% for hexagonal layers' lattice constants, against their bulk crystals' (11 values, mostly too high; 2.2% in changes between like cases, with 53 of 53 the right way; mark met); 1.6% for the distances between layers' middles, against their bulk crystals' (13 values, mostly too high; 3.4% in changes between like cases, with 67 of 67 the right way; mark met). The marks are our own, and were set beforehand.", "Barriers and binding energies weren't checked against measurements. In an early sample of these bilayers, the bridge's energy differs from the RPA's by 6% (40 cases, and 30% at worst) in r²SCAN+rVV10, and by 77% (40 cases, mostly above, and 124% at worst) in HSE06-D3(BJ). Neither the RPA nor HSE06-D3(BJ) has its own spacings, on which that energy depends steeply.", "The LDA has no long-range dispersion. Its binding energies in an early sample of bilayers differ from r²SCAN+rVV10's by 34% (144 cases, mostly below, and 50% at worst).", "In an early sample, Quantum ESPRESSO differs from VASP by 7% (47 cases, mostly below, and at worst −9.9 against +1.9 mV) in the step, and 11% (56 cases, mostly below, and 18% at worst) in the bridge's energy. Each such percentage is the sum of the differences' sizes over the sum of the values'. A later case can differ by more than the sample's worst.", "A Janus layer's own step differs between the codes through Quantum ESPRESSO's potentials, which were made for PBE. In one MoSSe layer its step is 11% under VASP's with PseudoDojo's and 5% over with SG15's, while harder potentials move VASP's by under 2%.", "Band edges and gaps weren't checked against measurements. These methods' gaps, HSE06's included, are usually under a free layer's quasiparticle gap."], "layers_from_the_bottom": [{"layer": "SnS₂", "structure": "octahedral (T)", "r²SCAN+rVV10": {"own_lattice_constant_A": 3.655, "strain_percent": 0.0, "size_of_its_own_step_V": 0.0}}], "symmetry": "The two hollow stackings are each other's mirror images, with the same energy and opposite dipoles. So only the first is listed, and the bridge and the eclipsed stacking have no vertical dipole.", "lattice_constant_A": {"r²SCAN+rVV10": 3.655, "rev-vdW-DF2": 3.676, "optB86b-vdW": 3.669, "LDA": 3.619}, "stackings": {"first hollow": {"sites": "AbC AcB", "spacing_A": {"r²SCAN+rVV10": 2.79, "rev-vdW-DF2": 2.66, "optB86b-vdW": 2.672, "LDA": 2.539}, "potential's_step_mV": {"r²SCAN+rVV10": 23.4, "rev-vdW-DF2": 41.0, "optB86b-vdW": 38.0, "LDA": 52.2, "HSE06-D3(BJ)": 19.9}, "upward_force_left_on_the_upper_layer_eV_per_A_per_cell": {"HSE06-D3(BJ)": -0.113}, "electrons_moved_up_1e12_per_cm2": {"r²SCAN+rVV10": [-0.77]}, "rise_of_the_mean_potential_at_the_atoms_between_the_layers_mV": {"r²SCAN+rVV10": 23.0, "rev-vdW-DF2": 41.0, "rev-vdW-DF2 with spin–orbit coupling": 41.2, "optB86b-vdW": 38.3, "LDA": 52.7, "HSE06": 18.4}, "shear_mode_of_rigid_layers_per_cm": {"r²SCAN+rVV10": 26.8, "rev-vdW-DF2": 28.8, "optB86b-vdW": 28.6, "LDA": 31.3}, "breathing_mode_of_rigid_layers_per_cm": {"r²SCAN+rVV10": 45.8, "rev-vdW-DF2": 46.4, "optB86b-vdW": 46.1, "LDA": 49.0}, "gap_eV": {"r²SCAN+rVV10": 1.785, "rev-vdW-DF2": 1.268, "rev-vdW-DF2 with spin–orbit coupling": 1.262, "optB86b-vdW": 1.308, "LDA": 1.202, "HSE06": 2.331}, "valence_and_conduction_edges_against_the_vacuum_above_eV": {"r²SCAN+rVV10": [-7.028, -5.243], "rev-vdW-DF2": [-6.793, -5.525], "rev-vdW-DF2 with spin–orbit coupling": [-6.783, -5.522], "optB86b-vdW": [-6.77, -5.461], "LDA": [-6.682, -5.48], "HSE06": [-7.356, -5.025]}, "their_places": {"r²SCAN+rVV10": ["0.45 of the way from Γ to K, with 49% and 51% on the layers from the bottom", "M, with 33% and 67% on the layers from the bottom"], "rev-vdW-DF2 with spin–orbit coupling": ["0.41 of the way from Γ to K, with 50% and 50% on the layers from the bottom", "M, with 30% and 70% on the layers from the bottom"], "HSE06": ["0.32 of the way from Γ to M, with 56% and 44% on the layers from the bottom", "M, with 36% and 64% on the layers from the bottom"]}}, "bridge": {"sites": "midway between the hollows", "energy_over_the_first_hollow_meV_per_cell": {"r²SCAN+rVV10": 34.31, "LDA": 43.97, "HSE06-D3(BJ)": 42.92}, "spacing_A": {"r²SCAN+rVV10": 2.91, "LDA": 2.681}, "upward_force_left_on_the_upper_layer_eV_per_A_per_cell": {"HSE06-D3(BJ)": -0.105}}, "eclipsed": {"sites": "AbC CbA", "energy_over_the_first_hollow_meV_per_cell": {"r²SCAN+rVV10": 172.7, "optB86b-vdW": 189.2, "LDA": 195.59, "HSE06-D3(BJ)": 212.51}, "spacing_A": {"r²SCAN+rVV10": 3.464, "rev-vdW-DF2": 3.405, "optB86b-vdW": 3.404, "LDA": 3.346}, "upward_force_left_on_the_upper_layer_eV_per_A_per_cell": {"HSE06-D3(BJ)": -0.093}}}, "sliding_between_the_hollows": {"change_in_the_step_from_the_first_to_the_second_mV": {"r²SCAN+rVV10": -46.7, "rev-vdW-DF2": -82.0, "optB86b-vdW": -76.0, "LDA": -104.5, "HSE06-D3(BJ)": -39.8}, "half_the_change_in_polarisation_pC_per_m": {"r²SCAN+rVV10": 0.207, "rev-vdW-DF2": 0.363, "optB86b-vdW": 0.336, "LDA": 0.462, "HSE06-D3(BJ)": 0.176}, "methods_agree_on_that_change's_sign": "yes", "barrier_from_the_lower_hollow_meV_per_cell": {"r²SCAN+rVV10": 34.31, "LDA": 43.97}, "barrier_from_the_lower_hollow_meV_per_A2": {"r²SCAN+rVV10": 2.965, "LDA": 3.876}, "largest_shear_stress_out_of_the_lower_hollow_MPa": {"r²SCAN+rVV10": 705.0, "optB86b-vdW": 784.0, "LDA": 931.0}}, "lone_wall_between_opposite_domains": {"model": "These are worked out from each method's sliding curve and the layer's stiffness, by the continuum Frenkel–Kontorova model of two flat sheets that share the strain, and not from a cell with a wall in it. A shear wall runs along the slip, and a tensile one across it. The width is the slip over its steepest gradient.", "layer's_C11_and_C12_N_per_m": {"r²SCAN+rVV10": [81.4, 19.9], "rev-vdW-DF2": [72.2, 17.1], "optB86b-vdW": [73.3, 17.4], "LDA": [77.5, 18.6]}, "shear_wall's_energy_eV_per_nm": {"r²SCAN+rVV10": 1.057, "rev-vdW-DF2": 1.071, "optB86b-vdW": 1.067, "LDA": 1.169}, "shear_wall's_width_nm": {"r²SCAN+rVV10": 2.69, "rev-vdW-DF2": 2.4, "optB86b-vdW": 2.43, "LDA": 2.27}, "tensile_wall's_energy_eV_per_nm": {"r²SCAN+rVV10": 1.719, "rev-vdW-DF2": 1.734, "optB86b-vdW": 1.728, "LDA": 1.897}, "tensile_wall's_width_nm": {"r²SCAN+rVV10": 4.37, "rev-vdW-DF2": 3.88, "optB86b-vdW": 3.94, "LDA": 3.69}}, "r²SCAN+rVV10_along_the_long_diagonal": {"shift_from_the_eclipsed_stacking_A": [0.0, 1.055, 2.11, 2.638, 3.165], "energy_meV_per_cell": [172.7, 105.73, 0.0, 19.22, 34.31], "spacing_A": [3.464, 3.174, 2.79, 2.852, 2.91], "potential's_step_mV": [0.0, 4.9, 23.4, 15.9, 0.0]}, "r²SCAN+rVV10_structure_in_the_first_hollow": {"cell_A": [[3.1655, -1.8276, 0.0], [3.1655, 1.8276, 0.0], [0.0, 0.0, 24.0]], "fractional_positions": {"S": "0.0000 0.0000 0.3204; 0.6667 0.6667 0.4419; 0.0000 0.0000 0.5581; 0.3333 0.3333 0.6795", "Sn": "0.3333 0.3333 0.3811; 0.6667 0.6667 0.6189"}}, "run_times": ["r²SCAN+rVV10 relaxation in VASP, 7 runs (3 to 6 atoms): 62 to 387 s each on 8 vCPUs (AMD EPYC, Intel Xeon).", "r²SCAN+rVV10 relaxation in VASP, 4 runs (6 atoms): 396 to 555 s each on 16 vCPUs (AMD EPYC).", "r²SCAN+rVV10 single point and bands in VASP (6 atoms): 125 s on 16 vCPUs (Intel Xeon).", "r²SCAN+rVV10 single points in VASP (6 atoms): 686 s on 8 vCPUs (AMD EPYC).", "rev-vdW-DF2 relaxation in VASP, 9 runs (3 to 6 atoms): 35 to 449 s each on 8 vCPUs (AMD EPYC, Intel Xeon).", "rev-vdW-DF2 single point and bands in VASP (6 atoms): 106 s on 8 vCPUs (AMD EPYC).", "rev-vdW-DF2 single point and bands with spin–orbit coupling in VASP (6 atoms): 285 s on 16 vCPUs (AMD EPYC).", "rev-vdW-DF2 single points in VASP (6 atoms): 271 s on 8 vCPUs (AMD EPYC).", "optB86b-vdW relaxation in VASP, 9 runs (3 to 6 atoms): 33 to 350 s each on 8 vCPUs (AMD EPYC, Intel Xeon).", "optB86b-vdW single point and bands in VASP (6 atoms): 98 s on 8 vCPUs (AMD EPYC).", "optB86b-vdW single points in VASP (6 atoms): 204 s on 8 vCPUs (AMD EPYC).", "LDA relaxation in VASP, 9 runs (3 to 6 atoms): 18 to 456 s each on 8 vCPUs (AMD EPYC, Intel Xeon).", "LDA single point and bands in VASP (6 atoms): 126 s on 8 vCPUs (AMD EPYC).", "LDA single points in VASP (6 atoms): 126 s on 8 vCPUs (AMD EPYC).", "HSE06-D3(BJ) single point in VASP, 3 runs (6 atoms): 597 to 1,193 s each on 32 vCPUs (AMD EPYC, Intel Xeon).", "r²SCAN+rVV10 single points with spin in VASP (6 atoms): 357 s on 8 vCPUs (AMD EPYC).", "r²SCAN+rVV10 single points of the layers, together and alone, in VASP (6 atoms): 191 s on 8 vCPUs (AMD EPYC)."]}